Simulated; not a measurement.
{"formula": "Bi(HSeO3)(SeO3)", "space_group": "Cc", "property": "point defect", "of": {"defect": "Fe on Bi's site"}, "method": {"name": "r²SCAN+rVV10 supercell at one k-point, searched from several starting structures in PBEsol, corrected for its size, and set against HSE06's band edges", "program": "VASP 6.6.1, with our DFT code for the band edges and the permittivity, and pydefect 0.10.1 for the correction", "known_error": "Twenty-nine levels of Ti to Cu, nearly all in tetrahedral semiconductors, were 0.2 eV from measured ones on average, but both in gaps of over 3.5 eV were 0.8 too high; formation energies were 0.5 eV off for Schottky and Frenkel pairs, nearly all in halides, and a like calculation of neutral oxygen vacancies was 0.8 eV off."}, "notes": ["Charges from +1 to −3 were calculated, in a supercell of 120 atoms whose images lie 11.0 Å apart. There, at one k-point, VASP relaxed 22 defect structures with PBEsol, and then, with r²SCAN+rVV10, the best at each charge that the defect held. A relaxation stops, often at its first step in the second functional, once it is predicted to gain under 4 meV more in the first or 8 meV in the second, and that gain is counted. One that runs out of steps may have up to 50 meV left. The size correction (after Kumagai and Oba) uses a static permittivity of 8.6 to 18.9 by axis.", "The remaining notes are on the crystal's structure and ground state.", "Without spin–orbit coupling, a wide gap in r²SCAN+rVV10 of an oxide of Bi is typically within about 10% of the measured edge of absorption.", "With spin–orbit coupling a gap in r²SCAN+rVV10 is usually too narrow, so it needn't be nearer the real one than the gap without."], "caution": "Some of these results are doubtful; see the notes after them.", "structure": {"cell": {"a": 5.483, "b": 7.547, "c": 13.939, "beta": 89.24}, "sites": [["Bi", "4a", 0, 0.1936, 0], ["H", "4a", -0.0843, 0.1082, 0.7994], ["Se", "4a", 0.456, 0.0667, 0.1404], ["Se", "4a", 0.478, 0.3081, 0.822], ["O", "4a", 0.2599, 0.2468, 0.3576], ["O", "4a", 0.2215, 0.3257, 0.6235], ["O", "4a", 0.3267, 0.3543, 0.9256], ["O", "4a", 0.2435, 0.2313, 0.1299], ["O", "4a", 0.4093, -0.0261, 0.0276], ["O", "4a", 0.5592, 0.5278, 0.789]], "relaxed_in": "r²SCAN+rVV10", "starting_structure": "a calculated one from the Materials Project"}, "values": {"stable_charges": null, "transition_levels": null, "formation_energy_with_fermi_level_at_valence_band_top_eV": null, "formation_energy_with_fermi_level_in_mid_gap_eV": null}, "ground_state": {"method": "r²SCAN+rVV10", "program": "our DFT code", "energy_above_hull_meV_per_atom": 27, "magnetic_order": "none"}, "notes_on_the_results": {"notes": ["The band edges are HSE06's, by our DFT code, 4.9 eV apart. Aligned by the mean electrostatic potential, HSE06's valence-band top lies 0.50 eV below r²SCAN+rVV10's, and its conduction-band bottom 0.38 eV above r²SCAN+rVV10's, whose gap is 4.00 eV with the supercell's settings. These values leave out spin–orbit coupling, which narrows the ground state's gap by 0.75 eV. Unless it is said below, a deep level stays put while those edges move, so its depth changes by that edge's shift.", "The defect's levels aren't settled, since at a charge of +1, −2 and −3 a run didn't finish or didn't settle.", "The study goes on without counting those runs of the defect, so none of the numbers below is settled. That leaves no calculated state at a charge of −3, though one there may be stable. It may lie far lower, so any formation energy below may be far too high, and any charge beyond those that were calculated is a guess. As the Fermi level rises through the gap, the defect's charge goes from +1 to 0, then −1, then −2. (+1/0) lies 0.48 eV above the valence-band top and 4.39 eV below the conduction-band bottom. (0/−1) lies 2.72 eV above the valence-band top and 2.16 eV below the conduction-band bottom. (−1/−2) lies 4.28 eV above the valence-band top and 0.60 eV below the conduction-band bottom.", "At a charge of −1, with four unpaired electrons and 94% of the atoms' spin on one Fe, it has 5 O at 2.03 to 2.11 Å, where Bi had 5 O at 2.21 to 2.44 Å, and lies 0.6 Å off the site. At a charge of −2, with five unpaired electrons and 82% of the atoms' spin on one Fe, it has 5 O at 1.97 to 2.09 Å, where Bi had 5 O at 2.21 to 2.44 Å, and lies 1.0 Å off the site, and one O atom has moved 1.2 Å away from the defect's site. At a charge of 0, with five unpaired electrons and 85% of the atoms' spin on one Fe, it has 5 O at 1.90 to 2.03 Å, where Bi had 5 O at 2.21 to 2.44 Å, and lies 0.7 Å off the site. At a charge of +1, with four unpaired electrons and 86% of the atoms' spin on one Fe, it has 5 O at 1.87 to 1.91 Å, where Bi had 5 O at 2.21 to 2.44 Å, and lies 0.6 Å off the site.", "Formation energy, not settled: 0.79 eV with the Fermi level in mid-gap (0.30 eV at the valence-band top and −1.97 eV at the conduction-band bottom), under the conditions of growth that favour the defect most, with chemical potentials, counted from the elements at 0 K, of −2.92 eV for Fe and −2.64 eV for Bi, in equilibrium with solid H₂SeO₃ from the Materials Project and solid BiFe(SeO₃)₃ from the Materials Project. Where the energy is below zero, the defect would form until it had moved the Fermi level. These energies put the crystal 27 meV per atom above its competing phases, which is within the functional's error, so the chemical potentials are those at which those phases coexist.", "At a charge of −1 the defect can capture a hole from the valence-band top, which frees 2.72 eV. Its luminescence isn't settled, since its levels aren't, so these numbers are only for information. The atoms then move, by 3.9 amu^½ Å in mass-weighted distance, and give 0.95 eV to phonons, so the emission peaks at 1.77 eV. Of that relaxation, 0.30 eV is the correction for the cell's size, mostly for the ions' polarisation beyond it. The motion and its forces are only those within the cell. By the forces that set off that motion, the phonons' mean energy is 71 meV, and so the Huang–Rhys factor is 13. That makes the band 0.61 eV wide at half its height in the cold, and 0.65 eV at 300 K. The two states' parabolas cross 0.82 eV up, which is the classical barrier to capture without light. Any error in HSE06's gap passes into these energies.", "At a charge of +1, −2 and −3 at least one starting structure didn't settle, or rearranged the whole cell, and is left out. Where Fe has a partly filled d or f shell, its levels are less sure, since r²SCAN misplaces such a shell.", "Places off the site weren't searched at a charge of −1, and so small an ion may lie lower at one. Only the nearest neighbours are listed, so longer bonds may be left out.", "The remaining notes are on the crystal's structure and ground state.", "The crystal's relaxation moved far from the starting structure."]}, "run_times": {"this_property": ["Our DFT code, r²SCAN single point (20 atoms, 30 k-points): 12 s on 4 vCPUs (Intel Xeon).", "Our DFT code, r²SCAN single point (20 atoms, 144 k-points): 11 s on 16 vCPUs (Intel Xeon).", "Our DFT code, r²SCAN single point with band energies, 2 runs (20 atoms, 30 k-points): 17 s (bands at 45 k-points) and 68 s (bands at 79 k-points) on 16 vCPUs (Intel Xeon).", "Our DFT code, r²SCAN single point with band energies, 2 runs (20 atoms): 22 s (30 k-points, bands at 15 k-points) and 26 s (72 k-points, bands at 4 k-points) on 4 vCPUs (Intel Xeon).", "Our DFT code, HSE06 single point with band energies (20 atoms, 30 k-points, bands at 4 k-points): 14 min on 16 vCPUs (Intel Xeon).", "Our DFT code, r²SCAN DFPT Γ-point phonons, permittivity and Born charges with their ground state (20 atoms, 30 k-points, 144-point k-mesh for the field's response in a reduced basis): 16 min on 16 vCPUs (Intel Xeon).", "pydefect, finite-size charge corrections, 15 runs: 2 to 4 s each on 4 vCPUs (Intel Xeon), summing to 42 s.", "Its runs, timed or not, include those on the perfect crystal, and any on an element, but not those behind its hull of competing phases."]}}